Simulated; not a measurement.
{"series": "Guests put into the same voids of amorphous TiN, in which only the guest changes", "guest": "Zr", "host": "amorphous TiN", "what": "One extra Zr atom, put in turn into each cell's roomiest void and the roomiest that lies 4.5 Å or more from that, and the lowest way that was found out of the place in which it comes to rest. That can be the site of a host atom, which it has pushed away. These are single hops, often uphill or with neighbours moving too, and not a path across the film.", "method": "Plane-wave PAW DFT in our DFT code, in neutral cells at the host's own lattice, with a Gaussian smearing of 0.1 eV and no vibrational terms. r²SCAN relaxed the atoms to about 0.025 eV/Å, and ran climbing-image elastic bands to 0.06, at the one k-point (¼, ¼, ¼) and without the program's default test that a top has only one unstable direction. Its energies are single points with a search for lower electronic states, on a shifted 2×2×2 mesh, with a smooth cutoff centred on 510 eV, and are extrapolated to no smearing. PBEsol and RPBE have the same structures, scaled to the host's volume in that functional, with no relaxation or search of their own, so a very low barrier can come out negative. They start from r²SCAN's state, or for a foreign guest from V to Ni afresh, with a moment on it.", "search": "The learned potential PET-MAD-S 1.6 let the guest fall, up to six times, to any lower state that it found within 2 Å or behind a barrier under 0.3 eV. It then pulled it in up to 16 directions until it rested in a well 2 Å or more away, and relaxed up to six of those paths. r²SCAN ran up to four of the lowest. From r²SCAN's start, another learned potential then made bands to up to 32 points around the guest, and r²SCAN ran up to three of the lowest. Where r²SCAN met a lower start, both searches proposed again from there, for up to six rounds in all. r²SCAN's lowest band from the last start that moves the guest 1.8 Å or more is given, with any that ends in a well preferred.", "definitions": "The solution energy is the cell's with the guest, less the host's and that of an atom of the guest's element. Where the host relaxed to a lower state once the guest was taken out, that state is the reference (host_settled_by_eV). The barrier is the path's top over its start, and the top over the element is the sum of those two. Any settling of the glass along the path counts in its top and end. Where the guest's resting place includes the chief moves of a still lower state, which the same cell reached once a guest was taken out in another run, that one is the reference (host_settled_in_another_run_by_eV). An element's reference is its crystal, relaxed in each functional: hexagonal close-packed Zr. A rate is (kT/h) exp(−barrier/kT), with that prefactor assumed, for a guest that is already at the start. It ignores the hop back, and so is no rate of diffusion. Neighbours lie within 0.45 Å of the sum of the two covalent radii. Charges and volumes are Bader's, and are null where the program warned of unstable basins at or beside the guest, and for Be, whose charges proved erratic. Moments are Hirshfeld's, and in a host that is otherwise no magnet a small one on the cell alone may be an artefact. atoms_near lists those within 3.6 Å of the guest, by their x, y and z from it in Å. band is at the one k-point, and gives each image's distance of the guest from its start in Å, and its energy in eV. Of the other bands, an unfinished one was usually stopped as too high, so its top is no saddle, and one to no well ends under 0.05 eV below its top. band's_warnings are the program's own codes. estimated_change_at_a_relaxed_volume_eV comes from the pressures and the bulk modulus, and isn't included in any value.", "lab_check": "This missed its check. It rests on three loose measurements of Cu's activation energy, with a mark of 25% on average. The last probably includes the energy of solution, and our mean top over the element is 58% under it. We found no value that we could use for amorphous Ta–N, Ta–Si–N, Ti–Si–N, W–N or a carbide. In 32 scored cases in metallic glasses the same barrier was on average 53% off, and too low in all. So these single hops' barriers and rates shouldn't be taken for those of long-range diffusion. No solution energy was checked.", "known_errors": "Sites differ, so in nitrides and carbides a case's mean solution energy has a standard error of about 0.24 eV (34% of its typical size), and its mean barrier one of 0.23 eV (18%). In other hosts those are 0.16 eV (26%) and 0.18 eV (16%). A missed path leaves a barrier too high, and a missed site leaves a solution energy too high and usually its barrier too low. A settling of the glass that no run exposed counts as binding, and leaves a solution energy too low. The later rounds of the search lowered the first round's top by over 0.1 eV in 161 of 791 voids. In 5% of hops the motion across the top is chiefly the host's, so the barrier of the guest's own step may differ. In 15 cases, a search twice as hard from another seed moved 90 solution energies by a mean of 0.24 eV (31% of their mean size): 22 down and 14 up by over 0.1 eV, and at worst by 2.0. It moved 88 barriers by a mean of 0.29 eV (22% of their mean size): 22 down and 24 up by over 0.1 eV, and at worst by 2.5. It moved those 15 cases' mean barriers by a mean of 0.16 eV (12% of their mean size). Going from the one k-point to the mesh moved 1309 barriers of voids and vacancies by a mean of 0.05 eV (5% of their mean size), and a 3×3×3 mesh then moved 16 voids' barriers by a mean of 0.02 eV (1% of their mean size). VASP's r²SCAN, on the same structures, differed from 23 barriers by a mean of 0.005 eV (0.5% of their mean size). The test of a top's order left 13 voids' barriers unchanged, 12 of them in metallic glasses. Three more, in trial cells of nitrides, gave no comparison, as the repeat found a lower start. No larger cell was tried.", "the_host": {"cells": "2 periodic cells with no surface, chosen from four or five for a low energy and no strong Bragg peak, though so small a cell can be partly ordered or demixed. Learned potentials quenched them from the melt (PET-MAD-S 1.6 at about 700 and 2000 K/ps), with springs to keep hot anions from pairing. The learned PET-MAD-S 1.6 annealed each briefly and kept whichever of 340 or more local disturbances, swaps of unlike atoms among them, lowered it, and r²SCAN relaxed it to about zero stress. Such a glass can still settle further, and a deposited film can be more porous, less pure or crystalline.", "atoms_in_a_cell": {"N": 60, "Ti": 60}, "in_r²SCAN_without_spin": {"density_g_cm3": 4.77, "one_cell's_rough_bulk_modulus_GPa": 200, "states_at_the_Fermi_level_per_eV_and_atom": 0.4, "mean_Bader_charges_e": {"N": -1.73, "Ti": 1.73}}}, "over_the_voids": {"solution_energy_eV": {"count": 4, "mean": {"r²SCAN": -1.07, "PBEsol": -1.61, "RPBE": -0.9}, "r²SCAN's_range": [-1.96, 0.13], "r²SCAN's_standard_error": 0.46, "methods'_agreement_beyond_0.05_eV": {"on_each_member's_sign": {"agree": 3, "disagree": 1}, "on_each_pair's_order": {"agree": 6, "disagree": 0}}}, "barrier_eV": {"count": 3, "mean": {"r²SCAN": 2.21, "PBEsol": 2.3, "RPBE": 1.99}, "r²SCAN's_range": [1.97, 2.35], "r²SCAN's_standard_error": 0.12, "methods'_agreement_beyond_0.05_eV": {"on_each_member's_sign": {"agree": 3, "disagree": 0}, "on_each_pair's_order": {"agree": 1, "disagree": 1, "too_close_to_tell": 1}}}, "top_over_the_element_eV": {"count": 3, "mean": {"r²SCAN": 0.74, "PBEsol": 0.21, "RPBE": 0.74}, "r²SCAN's_range": [0.34, 1.07], "r²SCAN's_standard_error": 0.21, "methods'_agreement_beyond_0.05_eV": {"on_each_member's_sign": {"agree": 2, "disagree": 1}, "on_each_pair's_order": {"agree": 2, "disagree": 1}}}}, "voids": [{"cell": 1, "no_barrier": "The cell crystallised along this path.", "solution_energy_eV": {"r²SCAN": 0.13, "PBEsol": -0.18, "RPBE": 0.14}, "in_r²SCAN": {"start's_distance_from_the_void_Å": 0.6, "at_the_start": {"neighbours": {"N": {"count": 5, "shortest_Å": 2.07, "mean_Å": 2.21}, "Ti": {"count": 11, "shortest_Å": 2.59, "mean_Å": 3.04}}, "charge_e": 1.6, "volume_Å³": 12.3, "moment_μB": 0.0, "atoms_near": "N -0.32 -2.03 0.23; N 1.63 0.00 -1.46; N -1.77 0.37 1.27; N 1.59 -0.37 1.60; N -1.54 0.75 -1.53; Ti -1.34 2.20 0.26; Ti -1.80 -1.74 -1.20; Ti 1.22 -2.12 -1.40; Ti 1.50 1.58 1.92; Ti 2.89 -0.34 0.13; Ti -1.46 -1.56 2.05; Ti 1.67 2.17 -1.26; Ti 1.31 -2.32 1.51; N -0.54 -1.72 -2.80; Ti -3.30 0.47 -0.32; Ti -1.29 1.25 2.95; N 3.10 1.57 0.49; N -0.30 3.40 -0.93; N -0.49 2.89 2.01"}, "host_atoms_displaced_over_1_Å_at_the_start": {"N": 1}, "rise_in_the_cell's_pressure_on_insertion_GPa": 2.64, "estimated_change_at_a_relaxed_volume_eV": {"solution_energy": -0.14}}}, {"cell": 1, "solution_energy_eV": {"r²SCAN": -1.96, "PBEsol": -2.47, "RPBE": -1.71}, "barrier_eV": {"r²SCAN": 2.3, "PBEsol": 2.38, "RPBE": 2.1}, "top_over_the_element_eV": {"r²SCAN": 0.34, "PBEsol": -0.1, "RPBE": 0.39}, "end_over_start_eV": {"r²SCAN": 0.91, "PBEsol": 1.03, "RPBE": 0.8}, "log10_of_the_hop's_rate_per_s": {"100 °C": {"r²SCAN": -18.2, "PBEsol": -19.2, "RPBE": -15.4, "spread": 3.8}, "400 °C": {"r²SCAN": -4.1, "PBEsol": -4.7, "RPBE": -2.6, "spread": 2.1}}, "host_settled_in_another_run_by_eV": {"r²SCAN": 0.82}, "in_r²SCAN": {"start's_distance_from_the_void_Å": 1.1, "at_the_start": {"neighbours": {"N": {"count": 6, "shortest_Å": 2.12, "mean_Å": 2.25}, "Ti": {"count": 11, "shortest_Å": 2.75, "mean_Å": 3.1}}, "charge_e": 1.96, "volume_Å³": 11.1, "moment_μB": 0.0, "atoms_near": "N -0.40 -2.00 -0.58; N 1.66 0.08 -1.45; N -1.80 0.04 1.34; N -1.43 0.63 -1.61; N 0.43 2.20 0.55; N 1.35 -0.45 1.91; Ti 2.35 1.17 0.83; Ti -1.83 -2.02 0.88; Ti -0.54 -0.35 2.82; Ti 0.17 0.61 -2.85; Ti -1.37 2.01 1.67; Ti 1.03 -1.92 -2.04; Ti -3.00 0.58 -0.23; Ti -1.83 -1.36 -2.08; Ti -1.14 2.68 -1.41"}, "host_atoms_displaced_over_1_Å_at_the_start": {"N": 6, "Ti": 5}, "rise_in_the_cell's_pressure_on_insertion_GPa": 1.58, "estimated_change_at_a_relaxed_volume_eV": {"solution_energy": -0.03, "barrier": -0.05}, "at_the_top": {"neighbours": {"N": {"count": 6, "shortest_Å": 1.99, "mean_Å": 2.33}, "Ti": {"count": 10, "shortest_Å": 2.77, "mean_Å": 3.14}}, "charge_e": 2.02, "volume_Å³": 11.7, "moment_μB": 0.0, "atoms_near": "N -1.27 -1.02 -1.14; N 0.81 0.62 1.84; N 0.90 1.13 -1.57; N 1.67 -1.41 -0.49; N -2.32 1.09 0.90; Ti 0.29 -0.87 -2.61; Ti 1.58 2.26 0.52; N -1.25 -1.30 2.16; Ti 2.46 -0.50 1.36; Ti -2.65 -0.92 0.54; Ti -1.19 0.76 2.49; Ti 2.65 0.09 -1.47; N -0.23 3.39 0.29; N -2.21 1.70 -2.01; N 1.50 -2.29 2.08; N 3.31 0.97 0.29; Ti 0.55 -1.10 3.29; Ti -0.61 1.65 -3.11; Ti -2.60 -0.28 -2.44"}, "moving_most_across_the_top": "the guest", "at_the_end": {"neighbours": {"N": {"count": 5, "shortest_Å": 2.07, "mean_Å": 2.17}, "Ti": {"count": 10, "shortest_Å": 2.73, "mean_Å": 3.05}}, "charge_e": 1.83, "volume_Å³": 12.9, "moment_μB": 0.0}, "jump_Å": 2.42, "neighbours_left_behind": 9, "other_atoms_that_moved_over_1_Å": [], "band": [[0.0, 0.0], [0.1, 0.11], [0.3, 0.59], [0.6, 1.32], [1.0, 2.11], [1.3, 2.3], [1.7, 2.09], [2.0, 1.53], [2.3, 1.05], [2.4, 0.88]], "other_bands'_tops_eV": ["2.30", "2.30"], "moved_with_spin": false, "rise_in_the_cell's_pressure_from_start_to_top_GPa": 0.73}}, {"cell": 2, "solution_energy_eV": {"r²SCAN": -1.55, "PBEsol": -2.07, "RPBE": -1.16}, "barrier_eV": {"r²SCAN": 2.35, "PBEsol": 2.58, "RPBE": 1.94}, "top_over_the_element_eV": {"r²SCAN": 0.8, "PBEsol": 0.51, "RPBE": 0.78}, "end_over_start_eV": {"r²SCAN": 0.63, "PBEsol": 0.84, "RPBE": 0.34}, "log10_of_the_hop's_rate_per_s": {"100 °C": {"r²SCAN": -18.9, "PBEsol": -22.0, "RPBE": -13.3, "spread": 8.7}, "400 °C": {"r²SCAN": -4.5, "PBEsol": -6.2, "RPBE": -1.4, "spread": 4.8}}, "in_r²SCAN": {"start's_distance_from_the_void_Å": 0.4, "at_the_start": {"neighbours": {"N": {"count": 6, "shortest_Å": 2.11, "mean_Å": 2.37}, "Ti": {"count": 11, "shortest_Å": 2.73, "mean_Å": 3.13}}, "charge_e": 1.71, "volume_Å³": 13.5, "moment_μB": 0.0, "cell's_moment_μB": 0.9, "atoms_near": "N 1.94 -0.57 -0.60; N 0.83 1.68 1.20; N -1.60 -1.64 0.23; N 0.03 1.61 -1.66; N -1.86 1.34 0.98; Ti -1.81 1.85 -0.89; N -0.56 -1.51 -2.25; Ti -0.80 -2.13 1.91; Ti 1.42 2.60 -0.55; Ti -2.44 -0.96 -1.54; Ti -0.73 1.09 2.75; Ti 2.86 0.58 0.90; Ti -2.85 -0.32 1.28; Ti 0.08 0.24 -3.17; Ti 1.37 -2.13 -2.03; Ti 2.36 -2.24 0.51; N -1.79 -0.74 2.95"}, "host_atoms_displaced_over_1_Å_at_the_start": {}, "rise_in_the_cell's_pressure_on_insertion_GPa": 0.14, "estimated_change_at_a_relaxed_volume_eV": {"solution_energy": 0.0, "barrier": -0.24}, "at_the_top": {"neighbours": {"N": {"count": 3, "shortest_Å": 2.04, "mean_Å": 2.13}, "Ti": {"count": 8, "shortest_Å": 2.77, "mean_Å": 3.05}}, "charge_e": 1.47, "volume_Å³": 16.0, "moment_μB": 0.0, "atoms_near": "N 1.62 -1.00 0.73; N -0.61 -1.53 -1.31; N -0.59 2.16 0.01; Ti 0.93 2.26 1.30; Ti -2.32 1.43 0.67; Ti 0.41 -0.31 -2.86; Ti 1.21 -2.50 -0.86; Ti -2.62 -1.30 -0.42; Ti 2.92 0.08 -0.92; N -1.87 -2.23 1.22; N 0.39 1.60 -2.74; N 0.25 1.49 2.88; N -3.11 0.62 -0.95; Ti 2.74 0.10 2.00; N 2.11 -1.47 -2.35"}, "moving_most_across_the_top": "the guest", "at_the_end": {"neighbours": {"N": {"count": 7, "shortest_Å": 2.17, "mean_Å": 2.38}, "Ti": {"count": 11, "shortest_Å": 2.8, "mean_Å": 3.18}}, "charge_e": 2.04, "volume_Å³": 12.2, "moment_μB": 0.0}, "jump_Å": 2.38, "neighbours_left_behind": 8, "other_atoms_that_moved_over_1_Å": ["Ti 2.1", "Ti 1.9", "N 1.0"], "band": [[0.0, 0.0], [0.3, 0.88], [0.5, 0.91], [0.5, 1.39], [1.2, 2.43], [1.7, 1.93], [1.9, 2.07], [2.0, 2.16], [2.2, 1.64], [2.3, 1.23], [2.4, 0.82]], "other_bands'_tops_eV": ["2.73 (unfinished)", "3.43 (unfinished)", "3.55 (unfinished)", "3.65 (unfinished)", "4.46 (unfinished)"], "moved_with_spin": false, "rise_in_the_cell's_pressure_from_start_to_top_GPa": 3.4}}, {"cell": 2, "solution_energy_eV": {"r²SCAN": -0.9, "PBEsol": -1.71, "RPBE": -0.86}, "barrier_eV": {"r²SCAN": 1.97, "PBEsol": 1.93, "RPBE": 1.92}, "top_over_the_element_eV": {"r²SCAN": 1.07, "PBEsol": 0.23, "RPBE": 1.06}, "end_over_start_eV": {"r²SCAN": 1.86, "PBEsol": 2.03, "RPBE": 1.82}, "log10_of_the_hop's_rate_per_s": {"100 °C": {"r²SCAN": -13.8, "PBEsol": -13.2, "RPBE": -13.1, "spread": 0.7}, "400 °C": {"r²SCAN": -1.6, "PBEsol": -1.3, "RPBE": -1.2, "spread": 0.4}}, "host_settled_in_another_run_by_eV": {"r²SCAN": 0.33}, "in_r²SCAN": {"start's_distance_from_the_void_Å": 0.5, "at_the_start": {"neighbours": {"N": {"count": 6, "shortest_Å": 2.09, "mean_Å": 2.28}, "Ti": {"count": 10, "shortest_Å": 2.74, "mean_Å": 3.07}}, "charge_e": 1.94, "volume_Å³": 12.2, "moment_μB": 0.0, "atoms_near": "N 0.63 -1.87 0.66; N -0.59 1.98 -0.73; N 1.92 0.25 -1.17; N 1.16 1.12 1.61; N -1.13 -0.32 2.01; N -0.75 -1.16 -2.08; Ti -1.44 0.84 -2.17; Ti 1.53 -0.86 2.24; Ti 0.59 2.73 0.60; Ti -1.14 -2.21 1.41; Ti 2.34 -1.63 -0.39; Ti 2.87 1.04 0.55; Ti -0.35 1.31 2.95; Ti 0.97 -0.21 -3.10; Ti -2.27 2.60 0.12; N -0.99 2.78 1.84; Ti 1.94 2.23 -1.88"}, "host_atoms_displaced_over_1_Å_at_the_start": {"N": 1, "Ti": 2}, "rise_in_the_cell's_pressure_on_insertion_GPa": 2.65, "estimated_change_at_a_relaxed_volume_eV": {"solution_energy": -0.25, "barrier": 0.09}, "at_the_top": {"neighbours": {"N": {"count": 6, "shortest_Å": 2.3, "mean_Å": 2.42}, "Ti": {"count": 11, "shortest_Å": 2.55, "mean_Å": 3.22}}, "charge_e": 1.73, "volume_Å³": 13.5, "moment_μB": 0.0, "atoms_near": "N 0.11 0.46 2.25; N 1.33 -0.23 -1.86; N -2.21 -0.56 -0.69; N 2.10 -0.87 0.93; N -0.62 -2.29 0.60; Ti 0.62 -1.44 2.02; N -1.45 1.98 -0.95; Ti 0.38 1.73 -1.97; Ti -1.13 -2.13 -1.62; Ti -2.74 1.21 0.48; N 1.00 2.91 -0.56; Ti -2.11 0.54 -2.39; Ti 3.17 -0.40 -0.61; Ti -2.61 -1.87 0.85; Ti -0.67 3.43 0.43; Ti -1.66 0.98 2.97; N -3.01 -0.28 1.93"}, "moving_most_across_the_top": "N, 3.1 Å from the guest", "at_the_end": {"neighbours": {"N": {"count": 5, "shortest_Å": 2.17, "mean_Å": 2.27}, "Ti": {"count": 11, "shortest_Å": 2.73, "mean_Å": 3.17}}, "charge_e": 1.84, "volume_Å³": 12.8, "moment_μB": 0.1, "cell's_moment_μB": 0.7}, "jump_Å": 2.09, "neighbours_left_behind": 10, "other_atoms_that_moved_over_1_Å": ["Ti 1.1"], "band": [[0.0, 0.0], [0.2, 0.47], [1.0, 1.65], [1.5, 1.61], [1.6, 1.65], [1.7, 1.65], [1.8, 1.86], [2.0, 1.84], [2.0, 1.77], [2.0, 1.8], [2.1, 1.76]], "other_bands'_tops_eV": ["2.95", "2.66 (unfinished)", "2.71 (unfinished)"], "moved_with_spin": false, "rise_in_the_cell's_pressure_from_start_to_top_GPa": -0.71}}], "run_times": ["a search for paths on the learned potential PET-MAD-S 1.6 (121 atoms): 5,666 s on 16 vCPUs (AMD EPYC).", "r²SCAN relaxations and elastic bands in our DFT code, for a guest in a void, 12 runs (121 atoms): 26 to 143 s each on one H100.", "searches for saddles and their ends with a learned potential, and not DFT, 6 runs (121 atoms): 33 to 189 s each on one shared H100.", "searches for lower electronic states, and single points in r²SCAN, PBEsol and RPBE, in our DFT code, 5 runs (120 to 121 atoms): 34 to 113 s each on one H100.", "a search for paths on the learned potential PET-MAD-S 1.6, 2 runs (121 atoms): 1,493 to 3,344 s each on 4 vCPUs (AMD EPYC, Intel Xeon).", "r²SCAN relaxation of an element's crystal in our DFT code (2 atoms): 12 s on 8 vCPUs (AMD EPYC).", "PBEsol relaxation of an element's crystal in our DFT code (2 atoms): 8 s on 8 vCPUs (AMD EPYC).", "RPBE relaxation of an element's crystal in our DFT code (2 atoms): 9 s on 8 vCPUs (AMD EPYC).", "searches for lower electronic states, and single points in r²SCAN, PBEsol and RPBE, in our DFT code, 2 runs (120 atoms): 33 to 42 s each on one H200."]}